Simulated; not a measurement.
{"reaction": "[Ru(C₃H₄N₂)₂(H₂O)₄]³⁺ + C₃H₄N₂ ⇌ [Ru(C₃H₄N₂)₃(H₂O)₃]³⁺ + H₂O", "what": "Binding of C₃H₄N₂, to give Ru(III) with 3 × imidazole, at a net charge of +3", "ligand": {"name": "imidazole", "as_a_neutral_molecule": "C₃H₄N₂", "SMILES_without_its_movable_protons,_and_with_its_donors_numbered": "c1c[n-:1]c[n:2]1"}, "about": "An equilibrium in water at 25 °C and infinite dilution, of the sort that decides what wet etches, cleans and polishes dissolve and keep in solution. A complex here has one central atom, and is given in its lowest form found, with whatever number of bound waters that has. Ions and ligands are crossed to fill series, so many of these species would really precipitate, polymerise or react further, or form too slowly to be seen, and none of that is considered.", "series": ["Binding of C₃H₄N₂, to give M(III) with 3 × imidazole, at a net charge of +3", "Binding of L, with a charge of 0, to give Ru(III) with 3 × L, at a net charge of +3", "Binding of C₃H₄N₂, to give Ru(III) with n × imidazole, at a net charge of +3"], "method": {"solvent": "There are two models of the water, both inside a continuum. The fuller one gives each solute 12 explicit outer waters, beyond any that are bound to its centre. The other has no outer waters. The continuum has no hydrogen bonds, and hydrates small or highly charged ions too weakly, so without outer waters a reaction that neutralises charge is often too favourable by many powers of ten.", "structures": "The learned potential OrbMol-v2, with a cheap continuum and corrections from DFT, searched the number of bound waters, the donors, the protons' places, the shape and the conformation. The lowest forms were then relaxed in B3LYP-D4 by PySCF, in C-PCM water with SMD's radii, with def2-SVP on H to F, def2-TZVP on heavier atoms (less the main groups' f functions), and diffuse functions on N, chalcogens and halogens. They were ranked by their free energy in ωB97M-V, the main method, less 8 kJ/mol for each bound water, which is our estimate of its gain from outer waters. The lowest was given outer waters, as were any close second and any likely form with one or two more bound waters, which may last only among outer ones. The lowest of those was then taken, by that method and the potential's vibrations, or by DFT's own where those were in doubt. It's used in every method. The model with no outer waters uses the form from which that cluster was begun, which needn't be its own lowest. Except under its clusters, a species is described below as it is with no outer waters.", "outer_waters": "The learned potential searched about 250 arrangements of the outer waters on that form, and B3LYP-D4 relaxed the whole of the likeliest cluster in which the solute keeps its protons and ligands. Its vibrations are from one-sided differences of DFT's forces, less the potential's estimate of their anharmonic error. A solute X has the chemical potential of X(H₂O)₁₂, less that of (H₂O)₁₂ at a twelfth of the liquid's concentration. One minimum so stands for the liquid's many arrangements. Bound waters may come off as it relaxes, which leaves more than 12 outer ones, and those further ones are subtracted at water's own chemical potential. The solute's conformation isn't searched again among the waters, so it may keep an inner hydrogen bond that they would really open. A free ligand, or an ion with only water's ligands, usually has the mean of two or three independent searches. Any CCSD(T) value with outer waters is ωB97M-V's, plus what CCSD(T) changes in the reaction without them, in which each proton is for this counted as H₃O⁺ less H₂O. There is none if a species has another form among the waters.", "free_energies": "All methods share the terms for nuclear motion: a rigid rotor with B3LYP-D4's unscaled harmonic vibrations, from differences of its forces, with Grimme's free-rotor entropy for modes under about 100 cm⁻¹. Small imaginary wavenumbers, which waters' nearly free turns often give, count as real. The terms include the spin's multiplicity and the symmetry number, which for a complex and its clusters is that of its donors on the nearest ideal polyhedron, halved if it's chiral and its ligand isn't. A linear complex has the whole molecule's, if that is larger. Other forms, conformers and orbital degeneracy aren't counted. Solutes are at 1 mol/L, and water is the pure liquid.", "energies": "Final energies are single points by PySCF, in the def2-TZVPD basis with density fitting, in SMD's continuum of water at 25 °C, with SMD18's radii for Br and I and at least 2 Å for each metal. Elements past Kr have def2's scalar-relativistic core potentials, and there is no other relativity, no spin–orbit coupling and no counterpoise correction. The second continuum is C-PCM, with 1.2 times the van der Waals radii (1.32 Å for H, and at least 2.4 Å for metals) and no surface tensions. The values in a vacuum are on the same structures. There most ions with two or more negative charges don't bind their last electrons, which only the basis holds in. Open shells are unrestricted. Several fillings of the centre's open shell were tried where its levels lie close.", "water": "With outer waters, a water molecule's chemical potential is the step from (H₂O)₁₂ to (H₂O)₁₃, by the means of about 16 searches of each. Without them, it's that of one molecule in the continuum, at 55.34 mol/L.", "properties": "Charges, spins and Wiberg's bond orders are of ωB97M-V's orbitals in SMD, in intrinsic atomic orbitals that are built on the free atoms' Hartree–Fock orbitals. The frontier levels are that calculation's too, where the lowest empty one is often a diffuse state, and the dipole is about the centre of mass.", "tests": "Of 464 species that were searched again with twice the starts, 13 came out over 14 kJ/mol lower with outer waters, which is 2.5 powers of ten in a constant, and 13 as much higher. The largest fall was 25 kJ/mol. Of 925 searches of outer waters on ions that had several, 1 ended over 25 kJ/mol above their middle one, or the lower of two. Such a stray is left out, but wouldn't be noticed in a complex with a ligand, which nearly always has only one. In 189 reactions with no outer waters, ωB97M-V/def2-QZVPPD was 2.9 kJ/mol from the main method on average (4.2% of their free energies' mean size). In 189 reactions with no outer waters, ωB97M-V by Psi4 was 0.9 kJ/mol from the main method on average (1.3% of their free energies' mean size).", "runs": "The runs below include those on rival forms, whose warnings needn't apply to the forms that are used."}, "results": [{"model": "with 12 outer waters", "equation": "[Ru(C₃H₄N₂)₂(H₂O)₄]³⁺ + C₃H₄N₂ ⇌ [Ru(C₃H₄N₂)₃(H₂O)₃]³⁺ + H₂O", "known_error": "Against 553 binding constants that were measured, or follow from measured constants, ωB97M-V's values with 12 outer waters were 2.5 powers of ten off on average (50% of their mean size), with a mean error of +1.8. The other methods' average misses were: PBE0-D3(BJ) 3.3, r²SCAN-D4 2.9, CCSD(T) 2.5 (on 131). Between like-charged cases that differ only in the ion or the ligand, the 2741 changes were off by 67% of their measured mean size, and 92% of the 1754 of a power of ten or more had the right sign. Within one oxidation state, the 2708 changes were off by 67% of their measured mean size, and 92% of the 1736 of a power of ten or more had the right sign. The check of ωB97M-V, whose marks were 2 powers of ten, 50% and 85%, was missed. For the 270 with a ligand that we class, like this one, as binding by one donor, the mean error was +0.3, with a standard deviation of 1.9. For the 24 with this ligand, the mean error was +1.0, with a standard deviation of 1.2. Too few have this case's charges or this ion to give an error for those.", "scatter": "Independent searches of one solute's outer waters scatter by about 6 kJ/mol, which here is a standard deviation of about 1.5 in the value.", "log₁₀ K of binding": {"ωB97M-V": 7.9, "PBE0-D3(BJ)": 9.9, "r²SCAN-D4": 8.3}, "agreement": "The 3 methods agree in sign, and span 2.0, or 25% of ωB97M-V's value. They share the structures and the model of the water, whose errors aren't in that spread."}, {"model": "with no outer waters", "equation": "[Ru(C₃H₄N₂)₂(H₂O)₄]³⁺ + C₃H₄N₂ ⇌ [Ru(C₃H₄N₂)₃(H₂O)₃]³⁺ + H₂O", "known_error": "Against 553 binding constants that were measured, or follow from measured constants, ωB97M-V's values with no outer waters were 9.3 powers of ten off on average (185% of their mean size), with a mean error of +9.3. The other methods' average misses were: PBE0-D3(BJ) 10.0, r²SCAN-D4 10.1, LC-ωPBE-D3(BJ) 10.4, CCSD(T) 9.1 (on 188). Between like-charged cases that differ only in the ion or the ligand, the 2741 changes were off by 121% of their measured mean size, and 93% of the 1754 of a power of ten or more had the right sign. Within one oxidation state, the 2708 changes were off by 120% of their measured mean size, and 93% of the 1736 of a power of ten or more had the right sign. The check of ωB97M-V, whose marks were 2 powers of ten, 50% and 85%, was missed. For the 270 with a ligand that we class, like this one, as binding by one donor, the mean error was +6.9, with a standard deviation of 5.1. For the 24 with this ligand, the mean error was +1.2, with a standard deviation of 1.1. Too few have this case's charges or this ion to give an error for those.", "log₁₀ K of binding": {"ωB97M-V": 10.0, "PBE0-D3(BJ)": 10.9, "r²SCAN-D4": 10.7, "LC-ωPBE-D3(BJ)": 11.4}, "agreement": "The 4 methods agree in sign, and span 1.4, or 14% of ωB97M-V's value. They share the structures and the model of the water, whose errors aren't in that spread.", "in_another_continuum": {"ωB97M-V in C-PCM": 12.1}}], "free_energy's_parts_kJ_per_mol": {"ωB97M-V energy in a vacuum": -215.3, "ωB97M-V SMD solvation": 135.5, "B3LYP-D4 nuclear motion, with spin and symmetry": 22.7, "total with no outer waters": -57.1, "ωB97M-V change to the model with outer waters": 11.8, "total with 12 outer waters": -45.3}, "species": [{"species": "[Ru(C₃H₄N₂)₂(H₂O)₄]³⁺", "spin": "doublet", "spins_tried": ["doublet"], "ωB97M-V_⟨S²⟩": 0.754, "coordination_number": 6, "shape": "octahedral", "opposite_each_other": ["H₂O and H₂O", "H₂O and ring N of C₃H₄N₂", "H₂O and ring N of C₃H₄N₂"], "bonds_to_the_centre": [{"donor": "ring N of C₃H₄N₂", "B3LYP-D4_lengths_Å": [2.004, 2.006], "ωB97M-V_bond_orders": [0.55, 0.55]}, {"donor": "H₂O", "B3LYP-D4_lengths_Å": [2.092, 2.095, 2.102, 2.103], "ωB97M-V_bond_orders": [0.31, 0.31, 0.33, 0.33]}], "ωB97M-V_charges_e": {"Ru": 1.33, "C₃H₄N₂, on average": 0.4, "H₂O, on average": 0.22}, "ωB97M-V_spin_on_the_centre": 0.92, "the_ligands'_movable_protons_are_on": {"ring N": 2}, "most_positive_proton": {"on": "O", "ωB97M-V_charge_e": 0.45, "B3LYP-D4_bond_length_Å": 0.973}, "ωB97M-V_levels_eV": {"highest filled": -9.649, "lowest empty": -1.831}, "ωB97M-V_dipole_D": 8.58, "ωB97M-V_SMD_solvation_energy_kJ_per_mol": -1658.2, "B3LYP-D4_zero_point_energy_kJ_per_mol": 662.0, "symmetry_number": 2, "searched": {"relaxations by the learned potential": 880, "constitutions ranked by DFT": 10, "forms that DFT began to relax": 16}, "its_clusters_with_outer_waters": [{"hydrogen_bonds_given_to_the_outer_waters": 9, "hydrogen_bonds_taken_from_them": 2, "ωB97M-V_charge_on_them_e": 0.68, "B3LYP-D4_bonds_to_the_centre_Å": {"ring N of C₃H₄N₂": [2.013, 2.019], "H₂O": [2.086, 2.09, 2.105, 2.114]}, "ωB97M-V_chemical_potential_less_that_with_no_outer_waters_kJ_per_mol": -67.4}]}, {"species": "C₃H₄N₂", "spin": "singlet", "the_ligands'_movable_protons_are_on": {"ring N": 1}, "most_positive_proton": {"on": "N", "ωB97M-V_charge_e": 0.364, "B3LYP-D4_bond_length_Å": 1.018}, "ωB97M-V_most_negative_donor's_charge_e": -0.49, "ωB97M-V_levels_eV": {"highest filled": -8.855, "lowest empty": 1.302}, "ωB97M-V_dipole_D": 5.42, "ωB97M-V_SMD_solvation_energy_kJ_per_mol": -39.2, "B3LYP-D4_zero_point_energy_kJ_per_mol": 186.9, "symmetry_number": 1, "searched": {"relaxations by the learned potential": 132, "constitutions ranked by DFT": 1, "forms that DFT began to relax": 1}, "its_clusters_with_outer_waters": [{"hydrogen_bonds_given_to_the_outer_waters": 1, "hydrogen_bonds_taken_from_them": 1, "ωB97M-V_charge_on_them_e": -0.06, "ωB97M-V_chemical_potential_less_that_with_no_outer_waters_kJ_per_mol": 12.3}, {"hydrogen_bonds_given_to_the_outer_waters": 1, "hydrogen_bonds_taken_from_them": 2, "ωB97M-V_charge_on_them_e": -0.07, "ωB97M-V_chemical_potential_less_that_with_no_outer_waters_kJ_per_mol": 14.3}, {"hydrogen_bonds_given_to_the_outer_waters": 1, "hydrogen_bonds_taken_from_them": 2, "ωB97M-V_charge_on_them_e": -0.08, "ωB97M-V_chemical_potential_less_that_with_no_outer_waters_kJ_per_mol": 11.4}]}, {"species": "[Ru(C₃H₄N₂)₃(H₂O)₃]³⁺", "spin": "doublet", "spins_tried": ["doublet"], "ωB97M-V_⟨S²⟩": 0.754, "coordination_number": 6, "shape": "octahedral", "opposite_each_other": ["H₂O and ring N of C₃H₄N₂", "H₂O and ring N of C₃H₄N₂", "H₂O and ring N of C₃H₄N₂"], "bonds_to_the_centre": [{"donor": "ring N of C₃H₄N₂", "B3LYP-D4_lengths_Å": [2.01, 2.015, 2.044], "ωB97M-V_bond_orders": [0.55, 0.54, 0.49]}, {"donor": "H₂O", "B3LYP-D4_lengths_Å": [2.107, 2.112, 2.143], "ωB97M-V_bond_orders": [0.3, 0.3, 0.27]}], "ωB97M-V_charges_e": {"Ru": 1.28, "C₃H₄N₂, on average": 0.37, "H₂O, on average": 0.2}, "ωB97M-V_spin_on_the_centre": 0.93, "the_ligands'_movable_protons_are_on": {"ring N": 3}, "most_positive_proton": {"on": "O", "ωB97M-V_charge_e": 0.447, "B3LYP-D4_bond_length_Å": 0.973}, "ωB97M-V_levels_eV": {"highest filled": -9.423, "lowest empty": -1.742}, "ωB97M-V_dipole_D": 8.93, "ωB97M-V_SMD_solvation_energy_kJ_per_mol": -1531.0, "B3LYP-D4_zero_point_energy_kJ_per_mol": 789.6, "symmetry_number": 3, "searched": {"relaxations by the learned potential": 264, "constitutions ranked by DFT": 4, "forms that DFT began to relax": 10}, "B3LYP-D4_harmonic_wavenumbers_cm⁻¹": "25 47 49 54 68 101 106 111 132 161 164 188 206 211 227 231 242 247 253 260 287 309 324 328 370 389 404 459 476 613 619 621 623 653 661 668 687 689 692 755 760 762 766 841 856 869 872 878 894 896 902 925 926 931 972 975 978 1075 1082 1086 1102 1106 1108 1143 1146 1149 1208 1210 1212 1285 1287 1292 1361 1363 1375 1466 1467 1470 1532 1545 1549 1590 1592 1593 1606 1645 1650 3283 3283 3287 3288 3299 3303 3305 3308 3312 3585 3586 3592 3718 3722 3730 3794 3799 3804", "B3LYP-D4_atoms_Å": "Ru 0.000 0.000 0.000; C 1.547 -3.787 0.882; C 1.627 -2.547 0.314; N 0.478 -1.841 0.649; C -0.281 -2.649 1.400; N 0.344 -3.820 1.559; H 2.226 -4.635 0.866; H 2.407 -2.119 -0.305; H -1.254 -2.412 1.820; C -1.405 1.243 3.759; C -1.440 0.408 2.678; N -0.402 0.756 1.824; C 0.237 1.793 2.381; N -0.347 2.102 3.544; H -2.029 1.302 4.646; H -2.127 -0.401 2.453; H 1.088 2.324 1.965; C 4.041 0.880 0.866; C 2.825 0.325 1.167; N 1.955 0.584 0.120; C 2.631 1.278 -0.794; N 3.892 1.470 -0.368; H 4.979 0.903 1.412; H 2.518 -0.230 2.048; H 2.241 1.642 -1.742; O -2.046 -0.623 -0.131; O -0.542 1.870 -0.804; O 0.325 -0.718 -1.959; H -1.494 2.034 -0.915; H 0.794 -0.149 -2.594; H -2.693 0.098 -0.215; H -0.021 -4.608 2.094; H -0.050 2.855 4.163; H 4.613 1.974 -0.884; H -2.243 -1.239 -0.857; H -0.111 2.158 -1.628; H -0.448 -1.076 -2.428", "its_clusters_with_outer_waters": [{"hydrogen_bonds_given_to_the_outer_waters": 8, "hydrogen_bonds_taken_from_them": 0, "ωB97M-V_charge_on_them_e": 0.69, "B3LYP-D4_bonds_to_the_centre_Å": {"ring N of C₃H₄N₂": [2.026, 2.038, 2.045], "H₂O": [2.08, 2.104, 2.106]}, "ωB97M-V_chemical_potential_less_that_with_no_outer_waters_kJ_per_mol": -52.0}], "the_first_cluster's_B3LYP-D4_atoms_Å": "Ru 0.000 0.000 0.000; C 0.418 -4.046 1.060; C 0.712 -2.952 0.293; N -0.015 -1.873 0.773; C -0.733 -2.310 1.811; N -0.491 -3.613 2.005; H 0.767 -5.073 1.021; H 1.381 -2.861 -0.555; H -1.415 -1.720 2.416; C -0.737 1.850 3.723; C -1.102 1.032 2.687; N -0.034 0.932 1.812; C 0.951 1.684 2.314; N 0.557 2.246 3.465; H -1.277 2.178 4.607; H -2.044 0.525 2.505; H 1.929 1.834 1.867; C 4.201 -0.395 0.361; C 2.928 -0.533 0.854; N 2.043 -0.033 -0.085; C 2.766 0.395 -1.117; N 4.072 0.190 -0.877; H 5.167 -0.662 0.780; H 2.591 -0.948 1.799; H 2.374 0.840 -2.027; O -2.106 -0.024 0.016; O 0.062 1.914 -0.813; O -0.024 -0.894 -1.905; H -0.400 2.613 -0.281; H 0.343 -0.399 -2.699; H -2.571 0.859 -0.019; H -0.915 -4.184 2.735; H 1.136 2.871 4.058; H 4.821 0.425 -1.556; H -2.460 -0.573 -0.727; H -0.186 2.081 -1.775; H -0.928 -1.209 -2.149; O 0.747 0.370 -4.078; H 1.688 0.583 -4.250; H 0.296 1.232 -3.912; O -3.323 2.327 -0.161; H -2.651 2.977 0.165; H -4.120 2.464 0.372; O 5.723 0.817 -3.060; H 4.969 0.919 -3.686; H 6.165 1.679 -3.057; O -0.132 5.221 -3.342; H 0.801 5.439 -3.489; H -0.344 5.596 -2.457; O 3.460 0.985 -4.720; H 3.410 1.894 -5.060; H 3.641 0.446 -5.508; O -2.638 -1.552 -2.136; H -2.947 -2.466 -2.053; H -3.190 -1.129 -2.839; O -3.338 2.340 -2.961; H -3.421 2.312 -1.982; H -3.644 1.466 -3.285; O -1.213 3.845 0.555; H -0.997 3.941 1.495; H -1.077 4.732 0.139; O -0.661 2.541 -3.249; H -0.454 3.506 -3.325; H -1.652 2.470 -3.208; O -4.086 -0.178 -3.994; H -5.038 -0.365 -4.020; H -3.784 -0.284 -4.911; O 2.051 3.955 5.135; H 2.375 4.760 4.702; H 2.845 3.551 5.521; O -0.832 6.189 -0.803; H -1.626 6.747 -0.844; H -0.147 6.763 -0.421"}], "run_times": ["a search by a learned potential (OrbMol-v2, with a cheap continuum), with single points by B3LYP-D4 in C-PCM water in PySCF, 2 runs (31 atoms): 474 to 513 s each on 16 vCPUs (AMD EPYC, Intel Xeon).", "relaxation of the likeliest forms by B3LYP-D4 in C-PCM water, in PySCF, 3 runs (31 to 37 atoms): 2,763 to 6,393 s each on 16 vCPUs (AMD EPYC, Intel Xeon).", "a search by a learned potential (OrbMol-v2, with a cheap continuum), with single points and forces by B3LYP-D4 in C-PCM water in PySCF, 3 runs (34 to 37 atoms): 1,098 to 2,066 s each on 16 vCPUs (AMD EPYC).", "a search by a learned potential (OrbMol-v2, with a cheap continuum), with single points by B3LYP-D4 in C-PCM water in PySCF, 2 runs (3 to 9 atoms): 18 to 55 s each on 8 vCPUs (AMD EPYC).", "relaxation of the likeliest forms by B3LYP-D4 in C-PCM water, in PySCF, 2 runs (3 to 9 atoms): 17 to 33 s each on 4 vCPUs (AMD EPYC).", "vibrations by B3LYP-D4 in C-PCM water, in PySCF, 2 runs (3 to 9 atoms): 5 to 77 s each on 4 vCPUs (AMD EPYC).", "def2-TZVPD single points in PySCF, in four functionals in SMD water, and in ωB97M-V also in C-PCM and a vacuum, 2 runs (3 to 9 atoms): 11 to 69 s each on 4 vCPUs (AMD EPYC).", "def2-TZVPD single points in PySCF, in four functionals in SMD water, and in ωB97M-V also in C-PCM and a vacuum, 4 runs (31 atoms): 1,125 to 1,465 s each on 8 vCPUs (AMD EPYC, Intel Xeon).", "vibrations by B3LYP-D4 in C-PCM water, in PySCF, 3 runs (31 to 37 atoms): 949 to 1,337 s each on 32 vCPUs (AMD EPYC, Intel Xeon).", "a search of outer waters by a learned potential (OrbMol-v2, with a cheap continuum), 5 runs (45 to 73 atoms): 758 to 1,873 s each on 32 vCPUs (AMD EPYC, Intel Xeon).", "relaxation with outer waters by B3LYP-D4 in C-PCM water, in PySCF, 2 runs (67 to 73 atoms): 1,491 to 2,749 s each on 32 vCPUs (AMD EPYC).", "vibrations with outer waters by B3LYP-D4 in C-PCM water, in PySCF, 18 runs (45 to 73 atoms): 1,220 to 5,215 s each on 32 vCPUs (AMD EPYC, Intel Xeon).", "def2-TZVPD single points in PySCF, in three functionals in SMD water (67 atoms): 1,549 s on 32 vCPUs (AMD EPYC).", "relaxation with outer waters by B3LYP-D4 in C-PCM water, in PySCF, 3 runs (45 atoms): 362 to 389 s each on 16 vCPUs (AMD EPYC, Intel Xeon).", "def2-TZVPD single points in PySCF, in three functionals in SMD water, 3 runs (45 atoms): 519 to 800 s each on 16 vCPUs (AMD EPYC, Intel Xeon).", "def2-TZVPD single points in PySCF, in four functionals in SMD water, and in ωB97M-V also in C-PCM and a vacuum, 3 runs (37 atoms): 1,330 to 2,331 s each on 16 vCPUs (AMD EPYC, Intel Xeon).", "def2-TZVPD single points in PySCF, in three functionals in SMD water (73 atoms): 1,862 s on 60 vCPUs (AMD EPYC)."]}